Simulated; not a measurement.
{"step": "AlI2* → AlI* + I*", "face": "D0₂₃-ZrAl₃(110)", "about": "Part of a network of reactions for the thermal atomic layer deposition of ZrAl3 on itself. The slab was cut from the crystal at rev-vdW-DF2's lattice (a = 4.007, c = 17.296 Å), and is 8.6 Å thick, with its lowest 57% of atoms held and Al outermost. In rev-vdW-DF2 it had the lowest surface energy of 26 endings of 5 low-index faces that aren't polar, each in its smallest cell, at chemical potentials midway between those of the film's equilibria with its two neighbouring solids. In rev-vdW-DF2's tests of this slab with Cl, CO and an adatom, a finer k-mesh than the energies' moved an energy of adsorption by up to 0.03 eV (1.9%), a wider cell (where the site was the same) by 0.01 eV (0.7%), and more held layers by 0.05 eV (3.6%), where the percentages are of those energies' mean size. The film is taken to be this form of the crystal, though it may grow in another, or be amorphous.", "method": "Plane-wave PAW DFT in our DFT code. rev-vdW-DF2 made the structures and vibrations, from starts that learned potentials proposed, and r²SCAN+rVV10, optB88-vdW and RPBE are single points on those structures. optB88-vdW is close kin to rev-vdW-DF2, so their agreement shows little, and RPBE has no dispersion, so it binds large fragments too weakly. A star marks what is adsorbed. Each fragment is alone in its cell on a clean face, where a film that grows is crowded and rough. Energies are electronic, with no zero-point energy unless they say so. The slab is Al66Zr18, with its lowest 48 atoms held, in a cell of 1.47 nm² by 25 Å, with a dipole correction. Its k-mesh is 2×2 shifted for structures and 3×3 shifted for energies, which are extrapolated from a Gaussian smearing of 0.2 eV. Each energy had a search for lower electronic states. rev-vdW-DF2's also tested for a magnet, and the other methods have spin only where it found one. Wavenumbers are with the slab held still, so by the reduced mass the stretch of a bond to one of its atoms is too low, by up to about half where that atom is much the lighter. Reactants and products are each at their lowest found, and apart, from runs that aren't among those timed here. Atoms count as bonded within 1.22 times the sum of their covalent radii plus 0.1 Å, and hollows of different stacking aren't told apart.", "search": "The learned potential PET-MAD began 18 scans and 40 guesses with the bonds half made, and refined the lowest, which it also tried at 24 other places. Another learned potential climbed from 32 copies of the lowest tops. DFT tried 3 of the lowest paths, and a lower one may exist. Moves between sites and conformers are taken to be faster than the step. One calculator jumped between all these structures, which is the likely cause of any warning on its trajectory's energy.", "known_errors": ["Against 15 barriers of small molecules on Ru, Rh, Ir and NiAl, derived from measurements (three are those of functionals that match molecular beams, one of them RPBE), the mean absolute error was 0.41 eV (46% of the mean size) in rev-vdW-DF2, 0.50 (55%) in r²SCAN+rVV10, 0.35 (39%) in optB88-vdW and 0.16 (18%) in RPBE. On average rev-vdW-DF2 put the 7 from the gas 0.56 eV (77%) too low, the 5 splittings on the surface 0.29 eV (31%) too low and the 3 recombinations 0.28 eV (22%) too high. In rev-vdW-DF2, 29 differences between them of over 0.2 eV (0.87 on average) were 58% off, and 86% had the right sign. So rev-vdW-DF2 missed our pass mark (0.2 eV and 25%, with differences under 50% off and 85% right in sign). RPBE met it. Trends between faces are barely tested. No measured case had a halogen, a precursor or a large ligand, or was on Mo or a silicide.", "In all 26 whole reactions that were checked against tabulated enthalpies (of metal halides, carbonyls and RuO₄), all four methods put the way from the gaseous precursor to the film too far uphill, by a mean 1.6 to 1.9 eV a molecule (47% to 57% of the mean size). Their spread doesn't show this error, and how it's shared among the steps is unknown.", "A random 162 steps were searched again on PET-MAD alone, about three times as hard and from another seed. In rev-vdW-DF2 its top was over 0.1 eV lower (about 14% of a typical barrier) in 24, and that much higher in 11. Only 10 of the lower ones were converged saddles that lead to the products, and those were at most 0.5 eV lower.", "As a test of the program alone, VASP made r²SCAN+rVV10 single points on the same structures for 1099 steps of smaller fragments without spin. Its barriers differed from our DFT code's by a mean 0.004 eV (0.6% of their mean size), and by at most 0.03."], "outcome": "The top is a saddle that was converged on DFT's forces, with a negative curvature along its mode. DFT relaxations from its two sides gave the structures before and after it. Those could stop at 0.05 eV/Å, so either may be a shelf and no true minimum.", "top_above_the_reactants_eV": {"rev-vdW-DF2": 0.16, "r²SCAN+rVV10": 0.18, "optB88-vdW": 0.16, "RPBE": 0.15, "range": "0.03 eV, 18% of their mean size (0.02 eV without RPBE)"}, "reaction_energy_eV": {"rev-vdW-DF2": 0.06, "r²SCAN+rVV10": -0.01, "optB88-vdW": 0.06, "RPBE": -0.03, "range": "0.09 eV, of values near zero (0.07 eV without RPBE)", "signs": "too near zero to tell"}, "rates": {"about": "By transition-state theory, at kT/h over the highest in free energy of the top and the two sides, with no tunnelling, diffusion or count of equivalent paths. Where two fragments meet, a constant is per site, and is to be multiplied by both coverages. The adsorbate's atoms vibrate harmonically on a rigid slab, with imaginary modes and those under 50 cm⁻¹ raised to that, which understates the entropy of what is loosely bound.", "°C": [200, 300, 400], "forward": {"rev-vdW-DF2_zero_point_change_to_the_top_eV": -0.01, "rev-vdW-DF2_prefactor_over_the_top_at_300_°C_per_s": "2.3e+12", "log10_rate_constant_per_s": {"rev-vdW-DF2": [10.7, 11.0, 11.2], "r²SCAN+rVV10": [10.6, 10.9, 11.1], "optB88-vdW": [10.7, 11.0, 11.2], "RPBE": [10.9, 11.1, 11.3], "range": [0.3, 0.2, 0.2], "range_without_RPBE": [0.1, 0.1, 0.1]}}, "backward": {"rev-vdW-DF2_zero_point_change_to_the_top_eV": -0.01, "rev-vdW-DF2_prefactor_over_the_top_at_300_°C_per_s": "2.6e+12", "log10_rate_constant_per_s": {"rev-vdW-DF2": [11.4, 11.6, 11.7], "r²SCAN+rVV10": [10.5, 10.9, 11.1], "optB88-vdW": [11.4, 11.6, 11.7], "RPBE": [10.6, 10.9, 11.2], "range": [0.9, 0.7, 0.6], "range_without_RPBE": [0.9, 0.7, 0.6]}}}, "in_rev-vdW-DF2": {"apart": {"AlI2*": "Al to 4 Al and 1 Zr; I to 1 Al (×2)", "AlI*": "Al to 5 Al", "I*": "I to 2 Al"}, "along_the_path": {"before": {"eV_against_the_top_on_the_structures_mesh": -0.15, "parting_Al1–I2_Å": 2.67, "bonded": "Al to 4 Al and 1 Zr; I to 1 Al (×2)"}, "top": {"eV_against_the_top_on_the_structures_mesh": 0.0, "parting_Al1–I2_Å": 3.1, "bonded": "Al to 4 Al and 1 Zr; I to 2 Al"}, "after": {"eV_against_the_top_on_the_structures_mesh": -0.1, "parting_Al1–I2_Å": 4.05, "bonded": "Al to 4 Al and 1 Zr; I to 2 Al"}}, "at_the_top": {"bonds_to_the_slab_Å": {"Al1–Zr(s)": [2.7], "Al1–Al(s)": [2.86, 2.86, 3.07, 3.07], "I2–Al(s)": [2.76, 3.18]}, "own_bonds_Å": {"Al1–I2": 3.1, "Al1–I3": 2.53}, "bader_charge_e": -0.79, "bader_charges_e": {"Al1": 0.57, "I2": -0.67, "I3": -0.69}, "work_function_eV": {"clean": 4.21, "with_it": 4.47}, "d_band_centre_of_the_bonded_atoms_when_clean_eV": 1.24, "largest_move_of_a_slab_atom_Å": 0.13, "wavenumbers_cm-1": "31i 16 33 34 59 98 117 172 375", "structure_Å": "Al1 0.00 0.00 1.19; I2 -2.80 -0.32 2.48; I3 1.37 0.12 3.31; Zr(s) 0.01 0.27 -1.49; Al(s) -0.50 2.80 0.03; Al(s) -2.47 0.81 -0.01; Al(s) 2.66 -0.27 -0.31; Al(s) 0.60 -2.38 -0.28; Al(s) -4.46 -1.35 -0.03"}}, "run_times": ["a search for a fragment's poses with the learned potential PET-MAD (87 atoms): 441 s on 16 vCPUs (AMD EPYC).", "a search for a step's saddles with the learned potential PET-MAD (87 atoms): 547 s on 16 vCPUs (AMD EPYC).", "rev-vdW-DF2 search for a saddle and its ends in our DFT code, with the learned potential PET-MAD choosing the steps (87 atoms): 645 s on 16 vCPUs (Intel Xeon).", "rev-vdW-DF2 relaxation of a slab in our DFT code (84 atoms): 34 s on 16 vCPUs (Intel Xeon).", "rev-vdW-DF2 single point on a slab in our DFT code, with a search for lower electronic states, 3 runs (84 to 87 atoms): 63 to 726 s each on 16 vCPUs (AMD EPYC, Intel Xeon).", "r²SCAN+rVV10 single point on a slab in our DFT code, with a search for lower electronic states, 2 runs (84 to 87 atoms): 99 to 299 s each on 16 vCPUs (AMD EPYC, Intel Xeon).", "optB88-vdW single point on a slab in our DFT code, with a search for lower electronic states, 2 runs (84 to 87 atoms): 56 to 108 s each on 16 vCPUs (AMD EPYC, Intel Xeon).", "RPBE single point on a slab in our DFT code, with a search for lower electronic states, 2 runs (84 to 87 atoms): 31 to 36 s each on 16 vCPUs (AMD EPYC).", "searches for saddles and their ends with a learned potential, and not DFT (87 atoms): 23 s on one shared H100.", "rev-vdW-DF2 force constants of an adsorbate by finite differences in our DFT code (87 atoms): 385 s on 16 vCPUs (Intel Xeon)."]}